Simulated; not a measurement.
{"formula": "CuAg8", "space_group": "P-31m", "property": "orbital make-up of the electronic states", "method": {"name": "r²SCAN, with Löwdin's projections of the states", "program": "our DFT code", "known_error": "In our tests on 61 crystals, our DFT code and VASP agreed within 0.05 eV on a centre and 1 point on a share nine times in ten, but another choice of orbitals often changes a share by 10 to 60% of itself, and typically moves a centre by 0.1 eV, or by 0.3 for an early metal's d and 0.7 for a metal's p."}, "notes": ["Our DFT code projects the states on free atoms' orbitals, made orthogonal by Löwdin's method, and our own script averages over energy, so counts and shares are approximate.", "A shell's centre is the mean energy of the middle 80% of its filled states, over all its element's atoms, and its marks are the means around their 10% and 90% points. Its count includes its share of the bonds, so a formally empty shell has one too.", "Energies are from the Fermi level, and states are counted down to −12 eV. A shell may have gaps between its marks, so its centre is a mean and needn't be a level. Weight in a distant band can pull a mark far out, and the centre too.", "Densities of states are of both spins, and are converged to about 5%, except beside narrow peaks and in dips. Those at the Fermi level are averaged over about 0.1 eV, so beside a steep edge they take in its tail."], "caution": "Some of these results are doubtful; see the notes after them.", "structure": {"cell": {"a": 4.971, "c": 7.016}, "sites": [["Cu", "1a", 0, 0, 0], ["Ag", "2c", "1/3", "2/3", 0], ["Ag", "6k", 0.329, 0, 0.3292]], "relaxed_in": "r²SCAN", "starting_structure": "a calculated one from the Open Quantum Materials Database"}, "values": {"filled_shells": {"Cu 3d": {"electrons_per_atom": 9.9, "centre_eV": -2.33, "lower_mark_eV": -3.5, "upper_mark_eV": -2.0}, "Ag 4d": {"electrons_per_atom": 9.9, "centre_eV": -4.81, "lower_mark_eV": -6.2, "upper_mark_eV": -3.4}}, "states_at_the_fermi_level_per_eV_per_atom": 0.26, "mean_states_per_eV_per_atom_in_ranges_from_the_fermi_level": {"−1.5 to 0 eV": 0.25, "−0.3 to 0 eV": 0.25, "0 to 0.3 eV": 0.26, "0 to 1.5 eV": 0.25}, "shares_at_the_fermi_level_percent": {"Ag 4d": 13, "Cu 3d": 3, "the rest": 84}, "states_at_the_fermi_level_per_eV_per_atom_of_its_element": {"Cu 3d": 0.077, "Ag 4d": 0.037}}, "ground_state": {"method": "r²SCAN", "program": "our DFT code", "energy_above_hull_meV_per_atom": 46, "magnetic_order": "none"}, "notes_on_the_results": {"notes": ["Within 1.5 eV of the Fermi level the density of states, per eV and atom and averaged over about 0.1 eV, is highest (0.27) at −0.35 eV. Within 1.5 eV of the Fermi level it is lowest (0.23) at +0.65 eV.", "The rest of the states lies in shells that aren't named, such as most elements' outer s, or in no orbital, as between the atoms. At the Fermi level it is so large that the named shells are a poor description. Most metals' empty p shells aren't projected on, so their neighbours' counts and shares take in part of that weight.", "The remaining notes are on the crystal's structure and ground state.", "Another structure of this formula, one from OQMD in space group I4/mmm, lies 15 meV per atom below the crystal."]}, "run_times": {"this_property": ["Our DFT code, r²SCAN single point with density of states (9 atoms, 320 k-points, 2,250-point k-mesh for the density of states): 25 s on 16 vCPUs (Intel Xeon)."]}}